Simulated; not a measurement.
{"material": "amorphous Hf₀.₉P₀.₁O₂.₀₅ on monolayer MoS₂", "family": "amorphous insulators on monolayer channels", "design": {"channel": "MoS2", "host": "Hf", "guest": "P", "share": 0.1, "nitrogen": 0}, "what": "one periodic stack of amorphous Hf₀.₉P₀.₁O₂.₀₅ and monolayer MoS₂, with two interfaces", "formula": "Hf33Mo12H8O80P4S24", "method": "A stack is periodic, with one perfect trigonal prismatic sheet of 12 formula units between the two faces of a film of the insulator. The film was melted and quenched alone by the learned potential PET-MAD, with every mass set to 25 u, and four hydrogens on each face, which extra anions balance (two H₂O in an oxide). Restraints kept it within 21 Å, the anions apart, and each hydrogen on an anion near its face. That potential, with D3's dispersion, laid the sheet on the film and set the stack's height. Then r²SCAN+rVV10 relaxed its atoms for up to about eight steps at Γ, and r²SCAN at one other k-point lined up the sheet and the film's middle by the potentials at their atoms. The insulator's edges are medians over 6 cells of the glass alone, which PET-MAD quenched and r²SCAN relaxed. They are from PBE0 with 1/ε∞ of exact exchange, in one snapshot of PET-MAD's zero-point and 300 K vibrations. The sheet is cut from the 2H crystal, as r²SCAN+rVV10 relaxes that. Its edges are the free sheet's in HSE06, each moved as spin–orbit coupling moves r²SCAN's. The code is our DFT code, but for the crystal, the spin–orbit shifts and the glass's ε∞, which are VASP's.", "check_against_measurements": {"summary": "This method failed its check, against 20 barriers for holes by photoemission on MoS₂ and WS₂ of one or more layers. A change of insulator was 1.31 eV off (root mean square), where 0.5 was allowed and predicting no change gives 1.28. The values were 1.0 eV off, and the worst, one each of TiO₂ and ZnO, 2.5 eV. Three changes of channel on silica were 0.95 eV off, against 0.57. Six conduction edges by internal photoemission were from 0.4 eV too low to 1.4 eV too high. These figures are from before hydrogen was tethered to the anions in the melt. The channel's gap, which the barrier for electrons subtracts, is unchecked, as are the density, the permittivity and the bonds.", "properties": {}}, "caveats": ["The barriers rest on the dipoles of the film's faces, which the potential and the assumed amount of hydrogen set, and the standard errors leave that out. The potential feels no long-range field, and nothing keeps a film unpolarised. So a stack's barriers are for the film's middle, between faces whose own can differ by 2 eV. An insulator that is grown on a sheet may meet it quite differently, and its screening of the sheet's gap isn't included.", "A stack has a gap if r²SCAN gives it over 0.3 eV at its one k-point. The others are averaged in, and the mean is unsound if they are the majority.", "By our own rule, a cell is partly crystallised if its cations' strongest Bragg peak is over half a perfect crystal's. Glassy ones have 0.15 to 0.4 of it, and some lie between.", "The hybrid's gaps of these glasses can miss those of real films by about 2 eV either way. Silica's is 9.9 eV against a measured 8.9 (Afanas'ev and Stesmans, 2000).", "The quick quench leaves defects in some films, such as molecules of water, or silicon with under four anions."], "against_photoemission": "This very pair wasn't compared. In the check's HfO₂ on multilayer MoS₂, the barrier for holes is 0.19 eV above the median of 2 series of measurements (whose values span 0.2 eV). This design may miss by another amount.", "this_stack": {"electron_barrier_ev": 2.26, "hole_barrier_ev": 2.047, "r2scan_gap_at_one_k_point_ev": 2.123}, "mean_of_all_stacks": {"electron_barrier_ev": 2.424, "hole_barrier_ev": 1.885, "percent_with_a_gap": 100.0}, "partly_crystallised": false, "strongest_bragg_peak_of_the_cations": 0.248, "closest_pair_across_without_hydrogen": {"atoms": "S–O", "angstrom": 2.98}, "hydrogens_on_no_anion": 0, "oxygens_with_two_or_more_hydrogens": 0, "quench_ps": 13.8, "structure_from_learned_potential": {"lattice_angstrom": [[11.0, 0.0, 0.0], [-5.5, 9.526, 0.0], [0.0, 0.0, 25.372]], "sites_fractional": [["Mo", 0.1636, 0.6593, 0.0584], ["S", 0.8288, 0.3256, 0.9977], ["S", 0.8316, 0.3263, 0.1202], ["Mo", 0.3298, 0.9913, 0.0594], ["S", 0.9965, 0.6585, 0.9975], ["S", 0.9971, 0.6586, 0.12], ["Mo", 0.1633, 0.1572, 0.0581], ["S", 0.8302, 0.8237, 0.9978], ["S", 0.8304, 0.8257, 0.1201], ["Mo", 0.3299, 0.4919, 0.058], ["S", 0.9973, 0.1586, 0.9968], ["S", 0.9976, 0.1585, 0.1183], ["Mo", 0.4966, 0.8261, 0.0592], ["S", 0.1639, 0.493, 0.9967], ["S", 0.1631, 0.4921, 0.119], ["Mo", 0.4964, 0.3244, 0.0592], ["S", 0.1637, 0.99, 0.9976], ["S", 0.1629, 0.9922, 0.1203], ["Mo", 0.6634, 0.6583, 0.0592], ["S", 0.3299, 0.3231, 0.9974], ["S", 0.3286, 0.3254, 0.1194], ["Mo", 0.8301, 0.9914, 0.0583], ["S", 0.4979, 0.6611, 0.9979], ["S", 0.4958, 0.6583, 0.12], ["Mo", 0.6634, 0.1587, 0.0595], ["S", 0.331, 0.8265, 0.9978], ["S", 0.3297, 0.8249, 0.1204], ["Mo", 0.8304, 0.4923, 0.059], ["S", 0.4965, 0.1574, 0.9985], ["S", 0.4962, 0.1587, 0.121], ["Mo", 0.997, 0.8246, 0.059], ["S", 0.6632, 0.4916, 0.9979], ["S", 0.6634, 0.4918, 0.1205], ["Mo", 0.9968, 0.3255, 0.0579], ["S", 0.6629, 0.9926, 0.9978], ["S", 0.6644, 0.9923, 0.1204], ["O", 0.465, 0.3647, 0.4396], ["O", 0.4531, 0.3574, 0.3432], ["O", 0.1867, 0.1226, 0.8708], ["O", 0.6973, 0.624, 0.3321], ["O", 0.5981, 0.2312, 0.3706], ["Hf", 0.9628, 0.4201, 0.8073], ["Hf", 0.3815, 0.2816, 0.8577], ["O", 0.43, 0.9088, 0.7627], ["Hf", 0.1444, 0.9947, 0.8128], ["Hf", 0.1409, 0.2902, 0.7544], ["O", 0.1308, 0.5752, 0.8356], ["O", 0.2178, 0.0069, 0.4087], ["P", 0.912, 0.8894, 0.5688], ["O", 0.256, 0.898, 0.83], ["Hf", 0.0652, 0.9604, 0.465], ["O", 0.3223, 0.3469, 0.5726], ["O", 0.0548, 0.4131, 0.7369], ["Hf", 0.3394, 0.5229, 0.6356], ["O", 0.6636, 0.5104, 0.7101], ["O", 0.7442, 0.9687, 0.7782], ["O", 0.5006, 0.2047, 0.8762], ["O", 0.8514, 0.9589, 0.3051], ["O", 0.0615, 0.7788, 0.481], ["O", 0.962, 0.1613, 0.7014], ["P", 0.6174, 0.1609, 0.7038], ["O", 0.7563, 0.2734, 0.6803], ["Hf", 0.7938, 0.0826, 0.8455], ["O", 0.9342, 0.4311, 0.4305], ["O", 0.35, 0.0767, 0.3188], ["Hf", 0.9257, 0.607, 0.4403], ["O", 0.0505, 0.8866, 0.5654], ["Hf", 0.3193, 0.4116, 0.2913], ["O", 0.3521, 0.9003, 0.5356], ["Hf", 0.5613, 0.8419, 0.7296], ["O", 0.327, 0.3748, 0.7048], ["O", 0.2962, 0.3893, 0.8102], ["O", 0.0941, 0.5766, 0.5334], ["O", 0.5307, 0.9248, 0.4297], ["O", 0.7992, 0.7636, 0.5982], ["Hf", 0.7851, 0.6425, 0.7785], ["O", 0.724, 0.5409, 0.4308], ["O", 0.3542, 0.6099, 0.5666], ["O", 0.7387, 0.8894, 0.6814], ["Hf", 0.782, 0.2511, 0.3963], ["O", 0.1502, 0.256, 0.3222], ["O", 0.4089, 0.5772, 0.3417], ["Hf", 0.4071, 0.73, 0.3944], ["O", 0.1579, 0.7707, 0.6315], ["O", 0.8666, 0.8815, 0.5095], ["O", 0.8715, 0.7673, 0.7106], ["O", 0.9128, 0.2667, 0.5809], ["O", 0.6334, 0.1822, 0.7653], ["Hf", 0.1963, 0.8821, 0.3446], ["O", 0.8592, 0.5179, 0.7938], ["O", 0.9142, 0.9173, 0.4129], ["O", 0.6722, 0.9688, 0.5173], ["O", 0.6328, 0.7647, 0.401], ["O", 0.9681, 0.2087, 0.2267], ["O", 0.1206, 0.7087, 0.7273], ["O", 0.5499, 0.4371, 0.801], ["O", 0.5292, 0.3005, 0.5661], ["Hf", 0.8573, 0.8062, 0.3428], ["O", 0.5923, 0.0045, 0.8598], ["Hf", 0.502, 0.2566, 0.2856], ["O", 0.824, 0.106, 0.4163], ["O", 0.3621, 0.1672, 0.7873], ["O", 0.8289, 0.5001, 0.5141], ["O", 0.9418, 0.8528, 0.8023], ["Hf", 0.1572, 0.7758, 0.5518], ["Hf", 0.6885, 0.6843, 0.6671], ["O", 0.109, 0.0887, 0.7515], ["Hf", 0.7382, 0.9242, 0.4514], ["O", 0.5601, 0.5109, 0.5258], ["O", 0.5015, 0.6866, 0.6733], ["Hf", 0.9507, 0.3155, 0.6619], ["O", 0.6272, 0.6954, 0.7582], ["O", 0.5891, 0.018, 0.6857], ["Hf", 0.5493, 0.5445, 0.3915], ["O", 0.0965, 0.355, 0.5025], ["Hf", 0.5295, 0.0168, 0.4968], ["O", 0.2555, 0.6856, 0.4462], ["Hf", 0.4097, 0.19, 0.3994], ["Hf", 0.266, 0.5546, 0.4972], ["Hf", 0.479, 0.3402, 0.7292], ["O", 0.4061, 0.3284, 0.2434], ["Hf", 0.6177, 0.372, 0.4899], ["Hf", 0.8944, 0.9613, 0.7335], ["Hf", 0.0954, 0.2313, 0.5622], ["O", 0.9974, 0.7355, 0.3758], ["O", 0.4083, 0.5728, 0.4438], ["O", 0.2354, 0.4791, 0.2392], ["P", 0.4845, 0.4114, 0.5713], ["O", 0.9512, 0.034, 0.5911], ["O", 0.8518, 0.9807, 0.8924], ["O", 0.9933, 0.5229, 0.6548], ["O", 0.7179, 0.2388, 0.4855], ["O", 0.1404, 0.3565, 0.6297], ["O", 0.6961, 0.671, 0.8522], ["O", 0.5264, 0.497, 0.6235], ["O", 0.3984, 0.6801, 0.7848], ["O", 0.4462, 0.4802, 0.8936], ["O", 0.252, 0.6286, 0.6734], ["O", 0.8604, 0.2671, 0.3266], ["O", 0.9833, 0.2328, 0.8124], ["O", 0.302, 0.7873, 0.3433], ["Hf", 0.9178, 0.3773, 0.518], ["P", 0.128, 0.6549, 0.6713], ["Hf", 0.2491, 0.7356, 0.7881], ["O", 0.137, 0.1314, 0.5046], ["O", 0.4685, 0.1542, 0.4692], ["Hf", 0.9524, 0.1645, 0.3008], ["O", 0.0406, 0.8622, 0.2914], ["O", 0.5019, 0.195, 0.688], ["O", 0.6655, 0.2777, 0.2489], ["O", 0.8194, 0.284, 0.8649], ["Hf", 0.4876, 0.5803, 0.8182], ["Hf", 0.4781, 0.0627, 0.8201], ["H", 0.7484, 0.2787, 0.2621], ["H", 0.0552, 0.9234, 0.2621], ["H", 0.2554, 0.5615, 0.2197], ["H", 0.0414, 0.3001, 0.2152], ["H", 0.7516, 0.7669, 0.8649], ["H", 0.7388, 0.2894, 0.8773], ["H", 0.9477, 0.0125, 0.9023], ["H", 0.5278, 0.5203, 0.9162]]}, "structure_after_r2scan": {"lattice_angstrom": [[11.0, 0.0, 0.0], [-5.5, 9.526, 0.0], [0.0, 0.0, 25.372]], "sites_fractional": [["Mo", 0.195, 0.6124, 0.0592], ["S", 0.8607, 0.2785, 0.9976], ["S", 0.8626, 0.2809, 0.1206], ["Mo", 0.3619, 0.9462, 0.0594], ["S", 0.0288, 0.6129, 0.9975], ["S", 0.028, 0.6123, 0.1207], ["Mo", 0.1954, 0.1124, 0.0581], ["S", 0.8616, 0.7797, 0.9978], ["S", 0.8628, 0.7802, 0.1212], ["Mo", 0.3618, 0.4461, 0.059], ["S", 0.0278, 0.1121, 0.9974], ["S", 0.0301, 0.1129, 0.1201], ["Mo", 0.5285, 0.7807, 0.0609], ["S", 0.1953, 0.4464, 0.9972], ["S", 0.1948, 0.445, 0.1204], ["Mo", 0.5286, 0.2793, 0.0586], ["S", 0.1955, 0.945, 0.9972], ["S", 0.195, 0.947, 0.1205], ["Mo", 0.6959, 0.6133, 0.06], ["S", 0.3623, 0.2799, 0.9966], ["S", 0.3612, 0.2784, 0.1197], ["Mo", 0.8617, 0.9462, 0.0595], ["S", 0.5306, 0.6169, 0.9997], ["S", 0.528, 0.6117, 0.1216], ["Mo", 0.6949, 0.1131, 0.0599], ["S", 0.3629, 0.7796, 0.9982], ["S", 0.3599, 0.7791, 0.1216], ["Mo", 0.8615, 0.4462, 0.0589], ["S", 0.529, 0.1119, 0.9976], ["S", 0.5277, 0.1135, 0.121], ["Mo", 0.0286, 0.7795, 0.0592], ["S", 0.695, 0.4474, 0.9973], ["S", 0.6947, 0.4451, 0.1207], ["Mo", 0.0284, 0.2793, 0.0588], ["S", 0.6934, 0.9457, 0.9989], ["S", 0.6966, 0.9478, 0.1219], ["O", 0.4591, 0.3807, 0.44], ["O", 0.4355, 0.3718, 0.3439], ["O", 0.1792, 0.1312, 0.8711], ["O", 0.6836, 0.6271, 0.3303], ["O", 0.5902, 0.2522, 0.3673], ["Hf", 0.9523, 0.4311, 0.8074], ["Hf", 0.3739, 0.2923, 0.8581], ["O", 0.4215, 0.921, 0.7614], ["Hf", 0.1369, 0.0058, 0.8126], ["Hf", 0.1323, 0.3022, 0.7543], ["O", 0.1203, 0.5878, 0.8347], ["O", 0.2128, 0.0236, 0.4079], ["P", 0.9046, 0.9013, 0.5688], ["O", 0.2493, 0.9096, 0.8298], ["Hf", 0.0606, 0.9789, 0.4634], ["O", 0.316, 0.3633, 0.5708], ["O", 0.0411, 0.4222, 0.7368], ["Hf", 0.3321, 0.5345, 0.636], ["O", 0.6545, 0.5208, 0.7096], ["O", 0.7355, 0.9793, 0.7784], ["O", 0.4952, 0.2177, 0.8754], ["O", 0.8282, 0.9658, 0.3057], ["O", 0.0568, 0.7986, 0.4821], ["O", 0.9526, 0.1732, 0.7011], ["P", 0.6074, 0.1714, 0.7022], ["O", 0.7462, 0.283, 0.678], ["Hf", 0.7858, 0.094, 0.8457], ["O", 0.9296, 0.4473, 0.4286], ["O", 0.3381, 0.0957, 0.3171], ["Hf", 0.9247, 0.6244, 0.4414], ["O", 0.0394, 0.8919, 0.5704], ["Hf", 0.2986, 0.4222, 0.2947], ["O", 0.3462, 0.9086, 0.5316], ["Hf", 0.5537, 0.8535, 0.7295], ["O", 0.3208, 0.3872, 0.705], ["O", 0.2868, 0.3996, 0.8099], ["O", 0.0872, 0.593, 0.5306], ["O", 0.5203, 0.9237, 0.4308], ["O", 0.7861, 0.7777, 0.5973], ["Hf", 0.7763, 0.6542, 0.7784], ["O", 0.7207, 0.5537, 0.4304], ["O", 0.3389, 0.6225, 0.5677], ["O", 0.7302, 0.9007, 0.6818], ["Hf", 0.7755, 0.274, 0.3915], ["O", 0.1334, 0.2627, 0.3266], ["O", 0.3972, 0.5927, 0.3439], ["Hf", 0.3839, 0.7401, 0.3924], ["O", 0.1658, 0.7834, 0.6313], ["O", 0.8633, 0.8945, 0.5089], ["O", 0.8624, 0.7789, 0.7104], ["O", 0.9093, 0.2826, 0.5796], ["O", 0.6236, 0.1947, 0.7636], ["Hf", 0.1799, 0.9028, 0.3424], ["O", 0.848, 0.5269, 0.7924], ["O", 0.9186, 0.9568, 0.4118], ["O", 0.6775, 0.9958, 0.5153], ["O", 0.6538, 0.7805, 0.3987], ["O", 0.9706, 0.2097, 0.2269], ["O", 0.1113, 0.722, 0.7269], ["O", 0.54, 0.4474, 0.8006], ["O", 0.5202, 0.3132, 0.5644], ["Hf", 0.8328, 0.8159, 0.3459], ["O", 0.5843, 0.016, 0.859], ["Hf", 0.4866, 0.2776, 0.2844], ["O", 0.8033, 0.1201, 0.4113], ["O", 0.3532, 0.1771, 0.7871], ["O", 0.8245, 0.5148, 0.5137], ["O", 0.9337, 0.8645, 0.802], ["Hf", 0.1521, 0.7907, 0.552], ["Hf", 0.6802, 0.6959, 0.667], ["O", 0.1006, 0.1026, 0.7523], ["Hf", 0.7369, 0.9433, 0.4496], ["O", 0.5562, 0.5271, 0.5254], ["O", 0.4942, 0.6992, 0.6724], ["Hf", 0.9424, 0.3281, 0.6618], ["O", 0.6167, 0.7035, 0.7577], ["O", 0.5798, 0.0284, 0.6847], ["Hf", 0.5428, 0.5601, 0.3914], ["O", 0.0917, 0.369, 0.5013], ["Hf", 0.5264, 0.0311, 0.4951], ["O", 0.2264, 0.6793, 0.4409], ["Hf", 0.4025, 0.2067, 0.3982], ["Hf", 0.2587, 0.568, 0.4967], ["Hf", 0.4713, 0.3505, 0.7292], ["O", 0.3869, 0.3493, 0.2441], ["Hf", 0.614, 0.3877, 0.4887], ["Hf", 0.8864, 0.9738, 0.7334], ["Hf", 0.0879, 0.2451, 0.5624], ["O", 0.9845, 0.7587, 0.3785], ["O", 0.4134, 0.6051, 0.4459], ["O", 0.2032, 0.4952, 0.2503], ["P", 0.4779, 0.4258, 0.5701], ["O", 0.9443, 0.0472, 0.5904], ["O", 0.8442, 0.9911, 0.8921], ["O", 0.9906, 0.5372, 0.6533], ["O", 0.7133, 0.2558, 0.4836], ["O", 0.1329, 0.3658, 0.6306], ["O", 0.6867, 0.6823, 0.8524], ["O", 0.5183, 0.5088, 0.6227], ["O", 0.3925, 0.6953, 0.7864], ["O", 0.4369, 0.4892, 0.8935], ["O", 0.2448, 0.6351, 0.6784], ["O", 0.8528, 0.2853, 0.3221], ["O", 0.9743, 0.2441, 0.8123], ["O", 0.2848, 0.8063, 0.3426], ["Hf", 0.9118, 0.3905, 0.5161], ["P", 0.1248, 0.6672, 0.6719], ["Hf", 0.2411, 0.7476, 0.7876], ["O", 0.132, 0.1442, 0.5059], ["O", 0.4657, 0.1675, 0.4663], ["Hf", 0.9384, 0.1712, 0.3016], ["O", 0.0215, 0.8786, 0.2918], ["O", 0.4918, 0.2051, 0.6861], ["O", 0.6505, 0.2945, 0.2492], ["O", 0.8074, 0.294, 0.8644], ["Hf", 0.478, 0.5906, 0.8181], ["Hf", 0.4695, 0.0736, 0.8193], ["H", 0.7346, 0.2991, 0.2632], ["H", 0.0271, 0.9302, 0.2603], ["H", 0.2058, 0.5821, 0.243], ["H", 0.0332, 0.3061, 0.2164], ["H", 0.7434, 0.7782, 0.8651], ["H", 0.7259, 0.2977, 0.8769], ["H", 0.9403, 0.0273, 0.903], ["H", 0.5211, 0.5335, 0.9149]]}, "definitions": "The barrier for holes is the channel's valence edge less the insulator's, and that for electrons is the insulator's conduction edge less the channel's. By our own rule, the glass's valence edge passes over one filled level for every 20 anions, which in oxides usually puts it 0.2 to 0.7 eV under the highest, and with nitrogen can put it further. Its conduction edge passes over up to as many empty levels that are spread over fewer than ten atoms.", "run_times": ["r²SCAN and HSE06 on the channel in our DFT code, 2 runs (3 to 12 atoms): 8 to 30 s each on 16 vCPUs (AMD EPYC, Intel Xeon).", "melt, quench and vibrations of the glass with PET-MAD, 6 runs (110 atoms): 2,249 to 2,726 s each on 4 vCPUs (AMD EPYC).", "r²SCAN relaxation of the glass in our DFT code, 6 runs (110 atoms): 255 to 842 s each on 16 vCPUs (AMD EPYC).", "levels of the glass in our DFT code, once with HSE06 and twice with dielectric-dependent PBE0, 6 runs (110 atoms): 584 to 987 s each on 16 vCPUs (AMD EPYC, Intel Xeon).", "melt and quench of the film with PET-MAD, 16 runs (125 atoms): 1,835 to 2,173 s each on 4 vCPUs (AMD EPYC).", "relaxation of the sheet on the film with PET-MAD and D3, 16 runs (161 atoms): 470 to 1,150 s each on 4 vCPUs (AMD EPYC).", "r²SCAN+rVV10 relaxation of the stack in our DFT code, 16 runs (161 atoms): 101 to 200 s each on 16 vCPUs (AMD EPYC, Intel Xeon)."]}